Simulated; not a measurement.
{"formula": "C14H14O3P2S", "space_group": "P-1", "property": "Bader charges", "method": {"name": "r²SCAN+rVV10, with Bader's analysis of the density", "program": "our DFT code", "known_error": "In our tests on over 100 crystals, our DFT code's and VASP's mean charges of an element differed by 0.01 e in the median, and by about 0.3 e at most, in perchlorates, where our DFT code's match a calculation with all the electrons."}, "notes": ["Sites are numbered by element in the order of the structure's list, and are given only where an element's atoms differ by 0.05 e or more.", "A Bader charge is not an oxidation state: in a salt it's usually smaller, and in an alloy it also counts how the atoms share the space.", "Our own script averages the atoms' charges, and gives any maximum of the density on a bond between two like atoms of a non-metal or metalloid to those atoms.", "The remaining notes are on the crystal's structure and ground state.", "In a crystal of molecules, the gap in r²SCAN+rVV10 was typically 35 to 45% narrower than by G₀W₀ in our tests."], "caution": "The crystal's structure or ground state is in some doubt; see the notes after the results.", "structure": {"cell": {"a": 8.971, "b": 9.307, "c": 10.901, "alpha": 113.89, "beta": 93.66, "gamma": 118.33}, "sites": [["C", "2i", -0.0379, 0.2864, 0.2233], ["C", "2i", 0.0963, 0.8876, 0.8919], ["C", "2i", 0.1093, 0.6127, 0.785], ["C", "2i", 0.1603, 0.1203, 0.6839], ["C", "2i", 0.225, 0.9612, 1.0162], ["C", "2i", 0.1792, 0.3651, 0.9421], ["C", "2i", 0.2379, 0.6859, 0.9103], ["C", "2i", 0.2953, 0.8603, 1.0262], ["C", "2i", 0.2997, 0.7678, 0.5387], ["C", "2i", 0.3125, 0.7661, 0.4116], ["C", "2i", 0.4442, 0.2767, 0.57], ["C", "2i", 0.4547, 0.2713, 0.441], ["C", "2i", 0.4159, 0.7493, 0.6122], ["C", "2i", 0.4393, 0.7426, 0.3563], ["H", "2i", -0.042, 0.0333, 0.1165], ["H", "2i", 0.0698, 0.4811, 0.6934], ["H", "2i", 0.0608, 0.3417, 0.3206], ["H", "2i", 0.0755, -0.0193, 0.5903], ["H", "2i", 0.1081, 0.406, 0.0125], ["H", "2i", 0.2716, 0.0979, 0.105], ["H", "2i", 0.1978, 0.7823, 0.5799], ["H", "2i", 0.2231, 0.7832, 0.3558], ["H", "2i", 0.2553, 0.1205, 0.7521], ["H", "2i", 0.2552, 0.3264, -0.0109], ["H", "2i", 0.3625, 0.2853, 0.3849], ["H", "2i", 0.3968, 0.9166, 0.1219], ["H", "2i", 0.4042, 0.7489, 0.7103], ["H", "2i", 0.4491, 0.7398, 0.2568], ["P", "2i", 0.2722, 0.2954, 0.6327], ["P", "2i", 0.3396, 0.5685, 0.9313], ["O", "2i", 0.1514, 0.2964, 0.5346], ["O", "2i", 0.3803, 0.4881, 0.785], ["O", "2i", 0.5054, 0.6965, 0.0534], ["S", "2i", 0.0123, 0.1647, 0.7755]], "relaxed_in": "r²SCAN+rVV10", "starting_structure": "a measured one from the Crystallography Open Database"}, "values": {"mean_charges_e": {"C": -0.25, "H": 0.09, "P": 3.4, "O": -1.54, "S": 0.05}, "charges_of_unlike_sites_e": {"C1": -0.04, "C2": -0.05, "C3": -0.05, "C4": -0.84, "C5": -0.02, "C6": -0.78, "C7": -0.75, "C8": -0.04, "C9": -0.04, "C10": -0.03, "C11": -0.75, "C12": -0.03, "C13": -0.02, "C14": -0.05, "H1": 0.07, "H2": 0.11, "H3": 0.09, "H4": 0.15, "H5": 0.09, "H6": 0.05, "H7": 0.07, "H8": 0.07, "H9": 0.13, "H10": 0.13, "H11": 0.07, "H12": 0.08, "H13": 0.06, "H14": 0.1, "O1": -1.52, "O2": -1.59, "O3": -1.51}, "mean_basin_volumes_Å3": {"C": 11.8, "H": 6.3, "P": 4.4, "O": 17.7, "S": 25.4}}, "ground_state": {"method": "r²SCAN+rVV10", "program": "our DFT code", "energy_above_hull_meV_per_atom": 138, "magnetic_order": "none"}, "notes_on_the_results": {"notes": ["The basins leave out 2% of the cell, where the density is under 0.001 electrons per bohr³.", "The remaining notes are on the crystal's structure and ground state.", "The crystal's relaxation moved far from the starting structure.", "Its volume ends 6% smaller than in the measured structure from which it began. The calculation leaves out thermal and zero-point expansion."]}, "run_times": {"this_property": ["Our DFT code, r²SCAN+rVV10 single point with Bader charges (68 atoms, 72 k-points): 76 s on 16 vCPUs (Intel Xeon)."]}}